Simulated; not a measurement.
{"formula": "Au2InAl", "space_group": "P2_1/m", "property": "electric field gradients and quadrupole couplings", "method": {"name": "r²SCAN", "program": "dft", "known_error": "These runs use's own PAW data, which differ from the ground state's."}, "notes": ["The gradients are for atoms at rest. Vzz is the tensor's principal value of largest size. A coupling is the size of eQVzz/h, for the isotope's tabulated quadrupole moment Q (Stone, IAEA, INDC(NDS)-0833, 2021). A site's number counts its element's sites in the structure's order.", "Spin–orbit coupling is left out, which can move the gradients at and beside Au and In. In our tests it moved some heavy elements' by next to nothing, and Bi's in Bi₂Se₃ by over half."], "caution": "Some of these results are doubtful; see the notes after them.", "structure": {"cell": {"a": 5.54, "b": 4.115, "c": 6.999, "beta": 107.72}, "sites": [["Au", "2e", 0.1838, 0.25, 0.2623], ["Au", "2e", 0.1975, 0.25, 0.8322], ["In", "2e", 0.7158, 0.25, 0.4315], ["Al", "2e", 0.682, 0.25, 0.922]], "relaxed_in": "r²SCAN", "starting_structure": "a calculated one from the Alexandria database"}, "values": {"sites": {"Au1": {"Vzz_1e21_V_per_m2": 10.6, "asymmetry": 0.1, "Vzz_axis": "along c", "isotope": "197Au", "quadrupole_coupling_size_MHz": 140, "highest_NQR_line_MHz": 70.3}, "Au2": {"Vzz_1e21_V_per_m2": 10.5, "asymmetry": 0.18, "Vzz_axis": "along c", "isotope": "197Au", "quadrupole_coupling_size_MHz": 138, "highest_NQR_line_MHz": 69.6}, "In": {"Vzz_1e21_V_per_m2": 1.47, "asymmetry": 0.06, "isotope": "115In", "quadrupole_coupling_size_MHz": 27.4, "highest_NQR_line_MHz": 4.57}, "Al": {"Vzz_1e21_V_per_m2": 1.57, "asymmetry": 0.82, "isotope": "27Al", "quadrupole_coupling_size_MHz": 5.55, "highest_NQR_line_MHz": 1.51}}}, "ground_state": {"method": "r²SCAN", "program": "dft", "energy_above_hull_meV_per_atom": 33, "magnetic_order": "none"}, "notes_on_the_results": {"notes": ["By Löwdin's projections in the DFT code, Au1's d orbitals hold 9.62 electrons, and dxy + dx²−y² − (dxz + dyz)/2 − dz² is −0.02, with z along the axis of Vzz; Au2's d orbitals hold 9.60 electrons, and dxy + dx²−y² − (dxz + dyz)/2 − dz² is −0.02, with z along the axis of Vzz. These counts move charge from anions to cations, so they compare only between sites with like neighbours, and to about 0.03 electron. A positive imbalance makes Vzz more positive, but uneven p orbitals, which aren't counted, often outweigh it.", "The gradient at Au1 and Au2 is less sure than the known error says. Those of linear gold(I) were 11 to 38% too small, and those of square-planar gold(III) up to 1.9 mm/s off, most of all where the measured one is near zero.", "At In and Al, a coarser mesh of k-points may change the gradient by up to a quarter, or by 0.04 × 10²¹ V/m² where it is small.", "Where the asymmetry is near 1, Vzz's sign and axis say little."]}, "run_times": {"this_property": ["r²SCAN single point with electric field gradients (8 atoms, 2,600 k-points): 74 s on 16 vCPUs (Intel Xeon).", "r²SCAN single point with electric field gradients on a coarser k-mesh as a check (8 atoms, 1,188 k-points): 34 s on 4 vCPUs (Intel Xeon).", "r²SCAN single point (8 atoms, 560 k-points): 11 s on 16 vCPUs (AMD EPYC).", "Together these used 25 vCPU-minutes."]}}